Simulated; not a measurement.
{"material": "amorphous SiO₂/largely crystalline HfO₂ with an oxide layer of 50% Ge and 50% Li, at 3.6×10¹⁴ cations/cm²", "family": "thinner and thicker dipole layers between amorphous silica and largely crystalline hafnia", "design": {"dopant": "Li", "codopant": "Ge", "share": 50, "cations": 4}, "added_cations_1e14_per_cm2": {"Ge": 1.81, "Li": 1.81}, "method": "Learned potentials made this structure. NEP89 quenched the two films, and PET-MAD relaxed them, and then, with every mass set to 25 u, melted the middle of the stack at 5000 K, held it at 3200 K for 4.5 ps, cooled it to 1400 K in 9 ps and then to 100 K, and relaxed it. r²SCAN at 500 eV (PAW, Γ point, dipole correction) then relaxed it for up to 12 steps, towards 0.12 eV/Å. Atoms tagged 0 stayed where the potentials put them, and those tagged 2 moved as one body. The undoped stacks' and crystalline oxides' values were calculated beforehand in the DFT code, with the same PAW files. A threshold shift is the vacuum step of a blank, which is the same stack with a layer of HfO₂, less this stack's. The blank's layer has as many cations as this one. What HSE06 adds to the blank is taken from a blank with eight. No cell was tested for whether bonds still join the silica to the hafnia.", "check_against_measurements": "At this dose the method failed its check. With La, Al and Y, mean shifts from the blank were 0.165 V off, where predicting no shift gives 0.166, though the three came out in the measured order. From the stack with no layer, which wasn't the check's zero, they were 0.05 V off. The measured values were interpolated or scaled from other doses, and the other elements and quantities are unchecked at this one. No measured shift was compared for Ge. No measured shift was compared for Li.", "limits": "There is no silicon channel, gate metal or fixed charge, and the layer was put at the interface by hand. The potentials have no explicit long-range electrostatics. PET-MAD's energies favour large dipoles more than r²SCAN's do, so it probably exaggerates differences between layers. The slab's free faces can set its gap. The melt's height is fixed by an assumed volume for each oxide, which the added thickness mostly repeats.", "note": "This is one small glass. Its step scatters from glass to glass by 0.6 to 1.2 V, depending on the layer, so only the mean of many is a prediction. A state's shares are as the DFT code divides it among the atoms, and another division would give other shares.", "zero_of_the_shifts": "The blank only adds HfO₂ to HfO₂, which should shift nothing, yet its vacuum step lies 0.21 ± 0.05 V from that of the stack with no layer, for an unknown cause. So the zero of these shifts is unsure by about that much, and those from the blank were mostly more negative than the measured ones.", "threshold_shift_of_all_cells_V": {"mean": -0.476, "standard_error": 0.076, "cells": 126, "mean_from_the_stack_with_no_layer": -0.257}, "r2SCAN": {"vacuum_step_hafnia_less_silica_eV": -1.288, "slab_gap_eV": 4.17, "highest_filled_state_shares": {"O": 0.94, "Si": 0.0, "Hf": 0.04, "Ge": 0.0, "Li": 0.02}, "lowest_empty_state_shares": {"O": 0.41, "Si": 0.01, "Hf": 0.54, "Ge": 0.04, "Li": 0.0}, "threshold_shift_V": -0.414, "largest_force_left_eV_per_angstrom": 0.101, "dopants": {"Ge": {"effective_coordination_number": 3.91, "oxygen_bond_angstrom": 1.764, "share_of_its_oxygens_on_Si": 0.43, "share_of_its_oxygens_on_Hf": 0.43}, "Li": {"effective_coordination_number": 3.58, "oxygen_bond_angstrom": 2.022, "share_of_its_oxygens_on_Si": 0.38, "share_of_its_oxygens_on_Hf": 0.62}}, "Si_O_Si_bridges": 43, "oxygens_on_one_Si": 10, "O_O_bonds": 0}, "structure_from_the_learned_potentials": {"cell_angstrom": [10.5, 10.5, 27.0], "elements": "O Si Si O O Si Si O O Si O O Si O O O O O Si O O O O O O O O O Si O O Si O O O Si Si O O O Si O O O Si O O Si O O Si Si Si O Si O O O O Si O O Si Si Si O Si Si O O O O O O Hf O Hf Hf O O O O Hf Hf O Hf O O O O O O Hf Hf O O Hf Hf O O Hf O O Hf Hf O O O O Hf Hf O O Hf O O Hf O O O O O Hf O O Hf O Hf O Hf O O O O Hf O O O Hf O O O O Hf O O Ge O Ge O Li Li O", "tags": "011101000001011010001111010101010000000011110111101000111001010111011001112211222121221112221211221122122221111211211122121212111222221211221121111111111", "positions_angstrom": [[0.079, 10.281, 7.543], [8.188, 3.507, 12.495], [7.2, 5.851, 10.68], [0.595, 3.463, 9.646], [1.404, 2.57, 7.339], [7.025, 3.602, 8.901], [5.028, 10.358, 6.907], [2.867, 2.865, 5.229], [10.083, 4.404, 7.562], [9.795, 4.608, 5.951], [2.537, 8.238, 8.311], [8.432, 3.054, 9.421], [1.362, 2.436, 5.717], [8.137, 9.414, 12.071], [5.813, 0.83, 10.878], [9.0, 10.304, 5.384], [8.101, 7.2, 10.722], [5.268, 10.115, 8.486], [1.043, 3.939, 8.139], [8.203, 4.44, 5.6], [8.62, 9.347, 9.388], [3.184, 5.72, 12.012], [8.051, 4.991, 11.771], [1.193, 8.714, 10.264], [4.459, 1.349, 6.603], [3.265, 3.765, 14.148], [0.972, 0.906, 5.327], [3.568, 10.182, 10.478], [0.024, 10.211, 5.905], [9.45, 2.783, 11.737], [4.045, 9.175, 6.374], [5.576, 2.373, 11.26], [6.815, 3.069, 7.383], [0.403, 8.743, 5.384], [2.076, 5.134, 7.744], [9.358, 0.05, 8.595], [3.682, 5.298, 7.966], [0.218, 3.483, 5.19], [10.279, 6.094, 5.501], [7.656, 1.917, 5.264], [4.19, 6.252, 10.876], [2.422, 9.039, 12.588], [5.733, 6.118, 11.305], [4.129, 2.664, 11.884], [0.621, 7.326, 6.124], [3.985, 5.372, 9.531], [6.777, 2.765, 12.265], [5.145, 10.11, 10.083], [6.148, 8.879, 10.455], [2.228, 7.192, 5.914], [8.65, 9.383, 13.621], [4.264, 2.882, 6.075], [7.805, 0.562, 6.129], [8.265, 0.832, 7.674], [2.824, 2.889, 12.867], [5.79, 3.142, 9.838], [7.111, 5.225, 9.184], [6.435, 10.212, 6.125], [4.238, 3.925, 7.332], [2.661, 8.945, 11.015], [4.31, 6.599, 7.212], [1.14, 6.181, 9.996], [3.308, 7.849, 6.922], [9.783, 2.584, 10.157], [1.199, 7.59, 9.052], [1.653, 3.66, 11.98], [7.058, 3.302, 5.812], [7.751, 8.794, 10.653], [3.694, 7.746, 10.626], [5.545, 3.432, 5.195], [0.199, 7.421, 7.709], [9.974, 1.036, 9.736], [9.735, 7.291, 18.121], [6.912, 7.663, 17.259], [4.307, 3.856, 20.284], [0.425, 3.859, 21.758], [5.493, 9.128, 17.64], [3.313, 7.115, 16.325], [5.722, 5.611, 19.801], [3.192, 5.606, 19.996], [2.866, 0.355, 21.806], [7.89, 10.456, 14.547], [6.97, 2.105, 21.384], [0.687, 5.789, 17.752], [8.444, 5.607, 19.996], [6.971, 9.105, 21.384], [2.356, 2.504, 16.855], [1.745, 0.306, 18.135], [7.788, 5.324, 16.653], [8.116, 7.355, 21.808], [5.676, 3.859, 21.756], [5.719, 2.109, 19.799], [3.663, 3.742, 16.073], [1.722, 9.104, 21.386], [10.164, 3.937, 17.922], [0.522, 3.98, 14.917], [1.721, 5.605, 21.386], [4.308, 7.356, 20.285], [0.372, 5.973, 12.782], [10.202, 9.82, 13.506], [1.721, 2.105, 21.384], [0.425, 0.359, 21.757], [7.682, 2.483, 16.749], [9.558, 3.856, 20.284], [9.557, 7.358, 20.284], [0.424, 7.361, 21.76], [0.47, 2.11, 19.8], [9.696, 0.414, 18.162], [10.056, 1.895, 16.026], [8.606, 7.36, 16.253], [6.001, 5.719, 17.614], [3.194, 9.105, 19.996], [4.791, 5.664, 16.043], [9.119, 3.799, 15.904], [8.116, 0.355, 21.807], [2.206, 6.684, 14.714], [8.547, 0.549, 16.338], [2.413, 5.193, 17.023], [2.866, 7.353, 21.808], [3.193, 2.108, 19.995], [6.898, 0.075, 17.367], [8.443, 9.107, 19.996], [1.54, 10.202, 13.904], [2.867, 3.855, 21.81], [1.793, 7.581, 17.623], [9.557, 0.357, 20.283], [4.541, 0.39, 18.189], [5.89, 1.94, 17.608], [9.484, 9.172, 16.34], [4.306, 0.357, 20.283], [5.674, 0.36, 21.757], [0.472, 5.611, 19.802], [8.443, 2.107, 19.994], [5.674, 7.359, 21.759], [0.653, 9.273, 17.588], [0.471, 9.109, 19.8], [1.651, 9.734, 15.788], [4.864, 2.14, 16.005], [6.972, 5.605, 21.386], [5.722, 9.109, 19.801], [4.554, 7.24, 18.183], [5.018, 3.88, 18.023], [8.117, 3.855, 21.808], [0.717, 1.961, 17.718], [8.412, 3.758, 14.052], [10.21, 6.085, 15.847], [1.524, 5.358, 11.562], [4.327, 8.818, 16.101], [0.896, 5.59, 14.486], [2.206, 1.468, 13.34], [3.12, 0.592, 16.839], [9.004, 6.606, 12.655], [8.477, 7.829, 14.206]]}, "structure_after_r2SCAN": {"cell_angstrom": [10.5, 10.5, 27.0], "elements": "O Si Si O O Si Si O O Si O O Si O O O O O Si O O O O O O O O O Si O O Si O O O Si Si O O O Si O O O Si O O Si O O Si Si Si O Si O O O O Si O O Si Si Si O Si Si O O O O O O Hf O Hf Hf O O O O Hf Hf O Hf O O O O O O Hf Hf O O Hf Hf O O Hf O O Hf Hf O O O O Hf Hf O O Hf O O Hf O O O O O Hf O O Hf O Hf O Hf O O O O Hf O O O Hf O O O O Hf O O Ge O Ge O Li Li O", "tags": "011101000001011010001111010101010000000011110111101000111001010111011001112211222121221112221211221122122221111211211122121212111222221211221121111111111", "positions_angstrom": [[0.079, 10.281, 7.543], [8.279, 3.549, 12.462], [7.282, 5.877, 10.623], [0.619, 3.454, 9.638], [1.404, 2.57, 7.339], [7.101, 3.643, 8.874], [5.028, 10.358, 6.907], [2.867, 2.865, 5.229], [10.083, 4.404, 7.562], [9.795, 4.608, 5.951], [2.537, 8.238, 8.311], [8.486, 3.052, 9.394], [1.362, 2.436, 5.717], [8.261, 9.521, 11.986], [5.888, 0.892, 10.823], [9.0, 10.304, 5.384], [8.153, 7.24, 10.727], [5.268, 10.115, 8.486], [1.043, 3.939, 8.139], [8.203, 4.44, 5.6], [8.64, 9.316, 9.33], [3.246, 5.845, 11.975], [8.15, 4.999, 11.678], [1.242, 8.724, 10.261], [4.459, 1.349, 6.603], [3.447, 3.933, 14.017], [0.972, 0.906, 5.327], [3.612, 10.241, 10.454], [0.024, 10.211, 5.905], [9.515, 2.768, 11.726], [4.045, 9.175, 6.374], [5.68, 2.432, 11.235], [6.815, 3.069, 7.383], [0.403, 8.743, 5.384], [2.076, 5.134, 7.744], [9.358, 0.05, 8.595], [3.682, 5.298, 7.966], [0.218, 3.483, 5.19], [10.279, 6.094, 5.501], [7.656, 1.917, 5.264], [4.264, 6.301, 10.824], [2.559, 9.062, 12.531], [5.808, 6.13, 11.234], [4.227, 2.757, 11.797], [0.621, 7.326, 6.124], [3.999, 5.37, 9.525], [6.863, 2.801, 12.271], [5.191, 10.156, 10.08], [6.197, 8.934, 10.477], [2.228, 7.192, 5.914], [8.844, 9.506, 13.506], [4.264, 2.882, 6.075], [7.805, 0.562, 6.129], [8.265, 0.832, 7.674], [2.952, 3.009, 12.792], [5.883, 3.232, 9.839], [7.219, 5.272, 9.112], [6.435, 10.212, 6.125], [4.238, 3.925, 7.332], [2.739, 8.966, 10.953], [4.31, 6.599, 7.212], [1.148, 6.198, 9.946], [3.308, 7.849, 6.922], [9.821, 2.572, 10.146], [1.201, 7.609, 9.041], [1.766, 3.738, 11.898], [7.058, 3.302, 5.812], [7.797, 8.829, 10.632], [3.793, 7.796, 10.522], [5.545, 3.432, 5.195], [0.199, 7.421, 7.709], [9.985, 1.016, 9.743], [10.071, 7.488, 17.955], [7.21, 7.854, 17.086], [4.675, 4.057, 20.104], [0.793, 4.06, 21.579], [5.802, 9.328, 17.456], [3.609, 7.33, 16.138], [6.09, 5.812, 19.622], [3.561, 5.806, 19.816], [3.235, 0.555, 21.627], [8.116, 10.59, 14.441], [7.339, 2.306, 21.205], [1.019, 5.973, 17.587], [8.812, 5.807, 19.817], [7.34, 9.305, 21.205], [2.704, 2.704, 16.712], [2.065, 0.482, 17.908], [8.087, 5.509, 16.531], [8.484, 7.555, 21.628], [6.044, 4.06, 21.577], [6.088, 2.31, 19.619], [3.994, 3.939, 15.906], [2.09, 9.304, 21.206], [10.487, 4.117, 17.774], [0.77, 4.113, 14.776], [2.089, 5.806, 21.207], [4.676, 7.557, 20.106], [0.496, 6.096, 12.714], [10.391, 9.943, 13.359], [2.089, 2.306, 21.205], [0.794, 0.559, 21.578], [8.019, 2.651, 16.643], [9.927, 4.057, 20.105], [9.926, 7.558, 20.105], [0.793, 7.561, 21.581], [0.839, 2.31, 19.621], [10.03, 0.59, 17.993], [10.368, 2.05, 15.861], [8.908, 7.532, 16.123], [6.29, 5.924, 17.433], [3.562, 9.306, 19.817], [5.095, 5.873, 15.852], [9.404, 3.967, 15.786], [8.485, 0.555, 21.627], [2.44, 6.852, 14.576], [8.862, 0.712, 16.192], [2.728, 5.382, 16.844], [3.234, 7.553, 21.629], [3.561, 2.308, 19.816], [7.21, 0.264, 17.21], [8.811, 9.307, 19.817], [1.725, 10.308, 13.78], [3.235, 4.056, 21.63], [2.119, 7.748, 17.482], [9.925, 0.557, 20.104], [4.858, 0.595, 17.998], [6.21, 2.136, 17.434], [9.794, 9.34, 16.175], [4.675, 0.557, 20.104], [6.043, 0.561, 21.577], [0.84, 5.811, 19.622], [8.812, 2.308, 19.815], [6.043, 7.56, 21.58], [0.966, 9.437, 17.425], [0.84, 9.31, 19.621], [1.966, 9.782, 15.619], [5.233, 2.377, 15.804], [7.34, 5.806, 21.206], [6.09, 9.31, 19.622], [4.862, 7.443, 17.998], [5.323, 4.08, 17.856], [8.485, 4.056, 21.629], [1.048, 2.147, 17.533], [8.568, 3.885, 13.988], [10.486, 6.23, 15.713], [1.609, 5.43, 11.499], [4.666, 9.002, 15.903], [1.155, 5.731, 14.37], [2.384, 1.584, 13.284], [3.445, 0.781, 16.643], [9.119, 6.659, 12.59], [8.698, 7.955, 14.089]]}, "run_times": ["melt and quench of 2 cells with the learned potential PET-MAD, 64 runs (153 atoms): 1,897 to 5,195 s each on 4 vCPUs (AMD EPYC, Intel Xeon).", "r²SCAN relaxation, 127 runs (153 atoms): 91 to 842 s each on 16 vCPUs (AMD EPYC, Intel Xeon).", "HSE06 single point, 4 runs (153 atoms): 380 to 517 s each on 16 vCPUs (AMD EPYC)."]}